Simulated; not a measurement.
{"formula": "Ge4SeS3", "space_group": "Pm", "property": "band gap under pressure", "method": {"name": "r²SCAN+rVV10, from cells of slightly less and more volume with the shape and atoms relaxed, at 0 K", "program": "dft", "known_error": "In our tests of r²SCAN on nine mostly stiff crystals without moments, the gap's dE/d ln V was on average 1.0 eV from the measured one and its dE/dP 7 meV per GPa, though a soft crystal's error per GPa can be many times that."}, "notes": ["Its molecules, chains or layers are only weakly bound to one another, so the modulus, and any slope per GPa, is rough."], "caution": "Some of these results are doubtful; see the notes after them.", "structure": {"cell": {"a": 4.626, "b": 3.655, "c": 10.96, "beta": 90.07}, "sites": [["Ge", "1a", 0, 0, 0], ["Ge", "1a", 0.4955, 0, 0.3824], ["Ge", "1b", -0.0785, 0.5, 0.4843], ["Ge", "1b", 0.4126, 0.5, 0.8984], ["Se", "1a", 0.7201, 0, 0.8028], ["S", "1a", 0.2169, 0, 0.5641], ["S", "1b", 0.1998, 0.5, 0.3031], ["S", "1b", 0.6994, 0.5, 0.0768]], "relaxed_in": "r²SCAN+rVV10", "starting_structure": "a calculated one from the Open Quantum Materials Database"}, "values": {"gap_slope_with_pressure_meV_per_GPa": 13.0, "gap_slope_with_log_volume_eV": -0.27, "least_direct_gap_slope_with_log_volume_eV": -0.12, "hydrostatic_bulk_modulus_GPa": 21.0}, "ground_state": {"method": "r²SCAN+rVV10", "program": "dft", "energy_above_hull_meV_per_atom": 74, "band_gap_eV": 0.8, "magnetic_order": "none"}, "notes_on_the_results": {"notes": ["With 2% less and more volume (steps of 0.02 in ln V), and the shape and atoms relaxed, the pressure changes by +0.45 and −0.39 GPa, which is a bulk modulus of 21.0 GPa. Each 1% of volume changes a by 0.05%, b by 0.15% and c by 0.81%, and the angles too.", "The r²SCAN+rVV10 gap changes by +7 meV when squeezed and by −4 meV when stretched, so dE/d ln V is −0.27 eV and dE/dP is 13.0 meV per GPa.", "The least direct gap changes by +4 meV when squeezed and by −1 meV when stretched, so its dE/d ln V is −0.12 eV and its dE/dP is 5.8 meV per GPa. The two sides differ, so that slope is rough.", "A small strain leads to a lower energy, so the structure may be unstable, and these results are for it with its symmetry kept.", "A slope of under 1 eV in the volume is within the method's error, so even its sign is unsure.", "The remaining notes are on the crystal's structure and ground state.", "The crystal's relaxation moved far from the starting structure.", "At its size, the gap in r²SCAN+rVV10 is typically 20 to 40% too narrow, by our tests, and can be under half the real one."]}, "run_times": {"this_property": ["r²SCAN+rVV10 relaxation in a fixed cell, 7 runs (8 atoms, 192 k-points): from 10 s (1 step) to 22 s (6 steps) on 16 vCPUs (AMD EPYC), summing to 1.9 min.", "r²SCAN+rVV10 single point with band energies (8 atoms, 120 k-points, bands at 61 k-points): 17 s on 4 vCPUs (AMD EPYC).", "r²SCAN+rVV10 single point with band energies, 2 runs (8 atoms, 120 k-points, bands at 61 k-points): 8 s each on 16 vCPUs (AMD EPYC).", "Together these used 36 vCPU-minutes."]}}